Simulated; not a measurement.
{"series": "On CrF₃(01-12) at its fivefold site, one Cr atom takes one Cl after another", "what_changes": "their number", "about": "These values are gathered from the members' own records, and the series may have further members that aren't given here. A pair of members is compared in the methods that have both. The methods disagree on it if two put it in opposite orders, each by more than any stated margin, and it's otherwise too close to tell if one is within that margin. Signs are counted likewise. A percentage is null where the mean size is within the margin. Agreement between methods doesn't show that they're right.", "quantities": [{"quantity": "the energy to take up the last ligand from its acid, in eV", "methods_and_checks": ["A model of a step in thermal atomic layer etching. Materials and reagents are varied systematically, so this pair needn't be a known or workable etch. Each value is the energy of its equation's right side less the left, so a large positive one is a very unfavourable step. What isn't in square brackets is a gas. Each gas is the one written molecule, though some would condense or form dimers, as those of Al and Ga do strongly. Plane-wave PAW DFT, with no zero-point terms. Learned potentials proposed the structures, r²SCAN+rVV10 converged them, and any other method is a single point on those. RPBE has no dispersion term, so can put a state that dispersion binds, as it does a large adsorbed molecule, far too high. This sort missed our check against the temperatures at which chlorosilanes and TiCl₄ begin to etch fluoride powders, which tests only an order. Over 17 cases, the energy of an atom's whole removal from one flat face in r²SCAN+rVV10 put 28 of 38 like pairs (74%) in the measured order, where the mark was 75% and chance gives 50%. Those cases rest on seven slabs, and no other ligand or sort of surface was tested. With two or more ligands on the atom, one search alone can miss a far lower form. "], "members": [{"member": "1", "note": "[surface] + HCl → [Cr with 1 Cl] + HF. HSE06-D3(BJ) and rev-vdW-DF2 are less sure here. Its own record lists a doubt.", "r²SCAN+rVV10": -0.17, "HSE06-D3(BJ)": -0.17, "rev-vdW-DF2": -0.17, "RPBE": 0.1, "ωB97M-V": -0.16}, {"member": "2", "note": "[Cr with 1 Cl] + HCl → [Cr with 2 Cl] + HF. By a learned potential, the surface with 2 Cl on its Cr atom and 2 F fewer is metastable by about 0.4 eV. HSE06-D3(BJ) and rev-vdW-DF2 are less sure here. Its own record lists a doubt.", "r²SCAN+rVV10": 0.17, "HSE06-D3(BJ)": 0.28, "rev-vdW-DF2": 0.13, "RPBE": 0.41, "ωB97M-V": 0.23}, {"member": "3", "note": "[Cr with 2 Cl] + HCl → [Cr with 3 Cl] + HF. By a learned potential, the surface with 3 Cl on its Cr atom and 3 F fewer is metastable by about 0.8 eV. HSE06-D3(BJ) and rev-vdW-DF2 are less sure here. Its own record lists a doubt.", "r²SCAN+rVV10": 0.54, "HSE06-D3(BJ)": 1.25, "rev-vdW-DF2": 0.53, "RPBE": 1.02}], "agreement": {"margin": 0.03, "all methods but RPBE": {"on_each_member's_sign": {"agree": 3, "disagree": 0}, "on_each_pair's_order": {"agree": 3, "disagree": 0}}, "all methods": {"on_each_member's_sign": {"agree": 2, "disagree": 1}, "on_each_pair's_order": {"agree": 3, "disagree": 0}}, "HSE06-D3(BJ) against r²SCAN+rVV10": {"on_each_member's_sign": {"agree": 3, "disagree": 0}, "on_each_pair's_order": {"agree": 3, "disagree": 0}, "mean_difference": 0.273, "mean_absolute_difference_as_percent_of_the_mean_size": 93.2, "mean_absolute_difference_in_changes_between_members_as_percent_of_their_mean_size": 100.0}, "rev-vdW-DF2 against r²SCAN+rVV10": {"on_each_member's_sign": {"agree": 3, "disagree": 0}, "on_each_pair's_order": {"agree": 3, "disagree": 0}, "mean_difference": -0.0167, "mean_absolute_difference_as_percent_of_the_mean_size": 5.7, "mean_absolute_difference_in_changes_between_members_as_percent_of_their_mean_size": 5.6}, "ωB97M-V against r²SCAN+rVV10": {"on_each_member's_sign": {"agree": 2, "disagree": 0}, "on_each_pair's_order": {"agree": 1, "disagree": 0}, "mean_difference": 0.035, "mean_absolute_difference_as_percent_of_the_mean_size": 20.6, "mean_absolute_difference_in_changes_between_members_as_percent_of_their_mean_size": 14.7}, "RPBE against r²SCAN+rVV10": {"on_each_member's_sign": {"agree": 2, "disagree": 1}, "on_each_pair's_order": {"agree": 3, "disagree": 0}, "mean_difference": 0.33, "mean_absolute_difference_as_percent_of_the_mean_size": 112.5, "mean_absolute_difference_in_changes_between_members_as_percent_of_their_mean_size": 33.8}}}, {"quantity": "the energy for the atom to leave with its ligands, in eV", "methods_and_checks": ["A model of a step in thermal atomic layer etching. Materials and reagents are varied systematically, so this pair needn't be a known or workable etch. Each value is the energy of its equation's right side less the left, so a large positive one is a very unfavourable step. What isn't in square brackets is a gas. Each gas is the one written molecule, though some would condense or form dimers, as those of Al and Ga do strongly. Plane-wave PAW DFT, with no zero-point terms. Learned potentials proposed the structures, r²SCAN+rVV10 converged them, and any other method is a single point on those. RPBE has no dispersion term, so can put a state that dispersion binds, as it does a large adsorbed molecule, far too high. This sort missed our check against the temperatures at which chlorosilanes and TiCl₄ begin to etch fluoride powders, which tests only an order. Over 17 cases, the energy of an atom's whole removal from one flat face in r²SCAN+rVV10 put 28 of 38 like pairs (74%) in the measured order, where the mark was 75% and chance gives 50%. Those cases rest on seven slabs, and no other ligand or sort of surface was tested. With two or more ligands on the atom, one search alone can miss a far lower form. "], "members": [{"member": "1", "note": "[Cr with 1 Cl] → [vacancy] + CrF₂Cl. In r²SCAN+rVV10 the vacancy can heal by 1.5 eV. HSE06-D3(BJ) and rev-vdW-DF2 are less sure here. Its own record lists a doubt. ", "r²SCAN+rVV10": 6.26, "HSE06-D3(BJ)": 5.82, "rev-vdW-DF2": 4.81, "RPBE": 2.87}, {"member": "2", "note": "[Cr with 2 Cl] → [vacancy] + CrFCl₂. By a learned potential, the surface with 2 Cl on its Cr atom and 2 F fewer is metastable by about 0.4 eV. In r²SCAN+rVV10 the vacancy can heal by 1.5 eV. HSE06-D3(BJ) and rev-vdW-DF2 are less sure here. Its own record lists a doubt. ", "r²SCAN+rVV10": 6.01, "HSE06-D3(BJ)": 5.42, "rev-vdW-DF2": 4.62, "RPBE": 2.41}, {"member": "3", "note": "[Cr with 3 Cl] → [vacancy] + CrCl₃. By a learned potential, the surface with 3 Cl on its Cr atom and 3 F fewer is metastable by about 0.8 eV. In r²SCAN+rVV10 the vacancy can heal by 1.5 eV. HSE06-D3(BJ) and rev-vdW-DF2 are less sure here. Its own record lists a doubt. ", "r²SCAN+rVV10": 5.38, "HSE06-D3(BJ)": 4.06, "rev-vdW-DF2": 4.06, "RPBE": 1.37}], "agreement": {"margin": 0.03, "all methods but RPBE": {"on_each_member's_sign": {"agree": 3, "disagree": 0}, "on_each_pair's_order": {"agree": 3, "disagree": 0}}, "all methods": {"on_each_member's_sign": {"agree": 3, "disagree": 0}, "on_each_pair's_order": {"agree": 3, "disagree": 0}}, "HSE06-D3(BJ) against r²SCAN+rVV10": {"on_each_member's_sign": {"agree": 3, "disagree": 0}, "on_each_pair's_order": {"agree": 3, "disagree": 0}, "mean_difference": -0.783, "mean_absolute_difference_as_percent_of_the_mean_size": 13.3, "mean_absolute_difference_in_changes_between_members_as_percent_of_their_mean_size": 100.0}, "rev-vdW-DF2 against r²SCAN+rVV10": {"on_each_member's_sign": {"agree": 3, "disagree": 0}, "on_each_pair's_order": {"agree": 3, "disagree": 0}, "mean_difference": -1.39, "mean_absolute_difference_as_percent_of_the_mean_size": 23.6, "mean_absolute_difference_in_changes_between_members_as_percent_of_their_mean_size": 14.8}, "RPBE against r²SCAN+rVV10": {"on_each_member's_sign": {"agree": 3, "disagree": 0}, "on_each_pair's_order": {"agree": 3, "disagree": 0}, "mean_difference": -3.67, "mean_absolute_difference_as_percent_of_the_mean_size": 62.3, "mean_absolute_difference_in_changes_between_members_as_percent_of_their_mean_size": 70.5}}}, {"quantity": "the energy of the whole removal from this site, in eV", "methods_and_checks": ["A model of a step in thermal atomic layer etching. Materials and reagents are varied systematically, so this pair needn't be a known or workable etch. Each value is the energy of its equation's right side less the left, so a large positive one is a very unfavourable step. What isn't in square brackets is a gas. Each gas is the one written molecule, though some would condense or form dimers, as those of Al and Ga do strongly. Plane-wave PAW DFT, with no zero-point terms. Learned potentials proposed the structures, r²SCAN+rVV10 converged them, and any other method is a single point on those. RPBE has no dispersion term, so can put a state that dispersion binds, as it does a large adsorbed molecule, far too high. This sort missed our check against the temperatures at which chlorosilanes and TiCl₄ begin to etch fluoride powders, which tests only an order. Over 17 cases, the energy of an atom's whole removal from one flat face in r²SCAN+rVV10 put 28 of 38 like pairs (74%) in the measured order, where the mark was 75% and chance gives 50%. Those cases rest on seven slabs, and no other ligand or sort of surface was tested. With two or more ligands on the atom, one search alone can miss a far lower form. "], "members": [{"member": "1", "note": "[surface] + HCl → [vacancy] + CrF₂Cl + HF. In r²SCAN+rVV10 the vacancy can heal by 1.5 eV. HSE06-D3(BJ) and rev-vdW-DF2 are less sure here. Its own record lists a doubt. ", "r²SCAN+rVV10": 6.09, "HSE06-D3(BJ)": 5.64, "rev-vdW-DF2": 4.64, "RPBE": 2.97}, {"member": "2", "note": "[surface] + 2 HCl → [vacancy] + CrFCl₂ + 2 HF. In r²SCAN+rVV10 the vacancy can heal by 1.5 eV. HSE06-D3(BJ) and rev-vdW-DF2 are less sure here. Its own record lists a doubt. ", "r²SCAN+rVV10": 6.01, "HSE06-D3(BJ)": 5.52, "rev-vdW-DF2": 4.57, "RPBE": 2.92}, {"member": "3", "note": "[surface] + 3 HCl → [vacancy] + CrCl₃ + 3 HF. In r²SCAN+rVV10 the vacancy can heal by 1.5 eV. HSE06-D3(BJ) and rev-vdW-DF2 are less sure here. Its own record lists a doubt. ", "r²SCAN+rVV10": 5.92, "HSE06-D3(BJ)": 5.42, "rev-vdW-DF2": 4.54, "RPBE": 2.9}], "agreement": {"margin": 0.03, "all methods but RPBE": {"on_each_member's_sign": {"agree": 3, "disagree": 0}, "on_each_pair's_order": {"agree": 2, "disagree": 0, "too_close_to_tell": 1}}, "all methods": {"on_each_member's_sign": {"agree": 3, "disagree": 0}, "on_each_pair's_order": {"agree": 2, "disagree": 0, "too_close_to_tell": 1}}, "HSE06-D3(BJ) against r²SCAN+rVV10": {"on_each_member's_sign": {"agree": 3, "disagree": 0}, "on_each_pair's_order": {"agree": 3, "disagree": 0}, "mean_difference": -0.48, "mean_absolute_difference_as_percent_of_the_mean_size": 8.0, "mean_absolute_difference_in_changes_between_members_as_percent_of_their_mean_size": 29.4}, "rev-vdW-DF2 against r²SCAN+rVV10": {"on_each_member's_sign": {"agree": 3, "disagree": 0}, "on_each_pair's_order": {"agree": 2, "disagree": 0, "too_close_to_tell": 1}, "mean_difference": -1.42, "mean_absolute_difference_as_percent_of_the_mean_size": 23.7, "mean_absolute_difference_in_changes_between_members_as_percent_of_their_mean_size": 41.2}, "RPBE against r²SCAN+rVV10": {"on_each_member's_sign": {"agree": 3, "disagree": 0}, "on_each_pair's_order": {"agree": 2, "disagree": 0, "too_close_to_tell": 1}, "mean_difference": -3.08, "mean_absolute_difference_as_percent_of_the_mean_size": 51.2, "mean_absolute_difference_in_changes_between_members_as_percent_of_their_mean_size": 58.8}}}, {"quantity": "the energy of the whole removal from the bulk crystal, in eV", "methods_and_checks": ["A model of a step in thermal atomic layer etching. Materials and reagents are varied systematically, so this pair needn't be a known or workable etch. Each value is the energy of its equation's right side less the left, so a large positive one is a very unfavourable step. What isn't in square brackets is a gas. Each gas is the one written molecule, though some would condense or form dimers, as those of Al and Ga do strongly. Plane-wave PAW DFT, with no zero-point terms. Learned potentials proposed the structures, r²SCAN+rVV10 converged them, and any other method is a single point on those. RPBE has no dispersion term, so can put a state that dispersion binds, as it does a large adsorbed molecule, far too high. This sort missed our check against the temperatures at which chlorosilanes and TiCl₄ begin to etch fluoride powders, which tests only an order. Over 17 cases, the energy of an atom's whole removal from one flat face in r²SCAN+rVV10 put 28 of 38 like pairs (74%) in the measured order, where the mark was 75% and chance gives 50%. Those cases rest on seven slabs, and no other ligand or sort of surface was tested. With two or more ligands on the atom, one search alone can miss a far lower form. "], "members": [{"member": "1", "note": "[Cr's share of the crystal] + HCl → CrF₂Cl + HF. Its own record lists a doubt.", "r²SCAN+rVV10": 3.6, "HSE06-D3(BJ)": 3.14, "rev-vdW-DF2": 2.54, "RPBE": 1.45, "ωB97M-V": 3.55}, {"member": "2", "note": "[Cr's share of the crystal] + 2 HCl → CrFCl₂ + 2 HF. Its own record lists a doubt.", "r²SCAN+rVV10": 3.52, "HSE06-D3(BJ)": 3.02, "rev-vdW-DF2": 2.47, "RPBE": 1.4, "ωB97M-V": 3.5}, {"member": "3", "note": "[Cr's share of the crystal] + 3 HCl → CrCl₃ + 3 HF. Its own record lists a doubt.", "r²SCAN+rVV10": 3.43, "HSE06-D3(BJ)": 2.91, "rev-vdW-DF2": 2.44, "RPBE": 1.38, "ωB97M-V": 3.47}], "agreement": {"margin": 0.03, "all methods but RPBE": {"on_each_member's_sign": {"agree": 3, "disagree": 0}, "on_each_pair's_order": {"agree": 2, "disagree": 0, "too_close_to_tell": 1}}, "all methods": {"on_each_member's_sign": {"agree": 3, "disagree": 0}, "on_each_pair's_order": {"agree": 2, "disagree": 0, "too_close_to_tell": 1}}, "HSE06-D3(BJ) against r²SCAN+rVV10": {"on_each_member's_sign": {"agree": 3, "disagree": 0}, "on_each_pair's_order": {"agree": 3, "disagree": 0}, "mean_difference": -0.493, "mean_absolute_difference_as_percent_of_the_mean_size": 14.0, "mean_absolute_difference_in_changes_between_members_as_percent_of_their_mean_size": 35.3}, "rev-vdW-DF2 against r²SCAN+rVV10": {"on_each_member's_sign": {"agree": 3, "disagree": 0}, "on_each_pair's_order": {"agree": 2, "disagree": 0, "too_close_to_tell": 1}, "mean_difference": -1.03, "mean_absolute_difference_as_percent_of_the_mean_size": 29.4, "mean_absolute_difference_in_changes_between_members_as_percent_of_their_mean_size": 41.2}, "ωB97M-V against r²SCAN+rVV10": {"on_each_member's_sign": {"agree": 3, "disagree": 0}, "on_each_pair's_order": {"agree": 2, "disagree": 0, "too_close_to_tell": 1}, "mean_difference": -0.01, "mean_absolute_difference_as_percent_of_the_mean_size": 1.0, "mean_absolute_difference_in_changes_between_members_as_percent_of_their_mean_size": 52.9}, "RPBE against r²SCAN+rVV10": {"on_each_member's_sign": {"agree": 3, "disagree": 0}, "on_each_pair's_order": {"agree": 2, "disagree": 0, "too_close_to_tell": 1}, "mean_difference": -2.11, "mean_absolute_difference_as_percent_of_the_mean_size": 59.9, "mean_absolute_difference_in_changes_between_members_as_percent_of_their_mean_size": 58.8}}}, {"quantity": "the energy to take up the last ligand from another reagent, in eV", "methods_and_checks": ["A model of a step in thermal atomic layer etching. Materials and reagents are varied systematically, so this pair needn't be a known or workable etch. Each value is the energy of its equation's right side less the left, so a large positive one is a very unfavourable step. What isn't in square brackets is a gas. Each gas is the one written molecule, though some would condense or form dimers, as those of Al and Ga do strongly. Plane-wave PAW DFT, with no zero-point terms. Learned potentials proposed the structures, r²SCAN+rVV10 converged them, and any other method is a single point on those. RPBE has no dispersion term, so can put a state that dispersion binds, as it does a large adsorbed molecule, far too high. This sort missed our check against the temperatures at which chlorosilanes and TiCl₄ begin to etch fluoride powders, which tests only an order. Over 17 cases, the energy of an atom's whole removal from one flat face in r²SCAN+rVV10 put 28 of 38 like pairs (74%) in the measured order, where the mark was 75% and chance gives 50%. Those cases rest on seven slabs, and no other ligand or sort of surface was tested. With two or more ligands on the atom, one search alone can miss a far lower form. "], "members": [{"member": "1", "note": "[surface] + SiCl₄ → [Cr with 1 Cl] + SiFCl₃. HSE06-D3(BJ) and rev-vdW-DF2 are less sure here. Its own record lists a doubt.", "r²SCAN+rVV10": -0.72, "HSE06-D3(BJ)": -0.61, "rev-vdW-DF2": -0.65, "RPBE": -0.36, "ωB97M-V": -0.68}, {"member": "2", "note": "[Cr with 1 Cl] + SiCl₄ → [Cr with 2 Cl] + SiFCl₃. By a learned potential, the surface with 2 Cl on its Cr atom and 2 F fewer is metastable by about 0.4 eV. HSE06-D3(BJ) and rev-vdW-DF2 are less sure here. Its own record lists a doubt.", "r²SCAN+rVV10": -0.37, "HSE06-D3(BJ)": -0.16, "rev-vdW-DF2": -0.35, "RPBE": -0.05, "ωB97M-V": -0.29}, {"member": "3", "note": "[Cr with 2 Cl] + SiCl₄ → [Cr with 3 Cl] + SiFCl₃. By a learned potential, the surface with 3 Cl on its Cr atom and 3 F fewer is metastable by about 0.8 eV. HSE06-D3(BJ) and rev-vdW-DF2 are less sure here. Its own record lists a doubt.", "r²SCAN+rVV10": 0.0, "HSE06-D3(BJ)": 0.82, "rev-vdW-DF2": 0.05, "RPBE": 0.56}], "agreement": {"margin": 0.03, "all methods but RPBE": {"on_each_member's_sign": {"agree": 2, "disagree": 0, "too_close_to_tell": 1}, "on_each_pair's_order": {"agree": 3, "disagree": 0}}, "all methods": {"on_each_member's_sign": {"agree": 2, "disagree": 0, "too_close_to_tell": 1}, "on_each_pair's_order": {"agree": 3, "disagree": 0}}, "HSE06-D3(BJ) against r²SCAN+rVV10": {"on_each_member's_sign": {"agree": 2, "disagree": 0, "too_close_to_tell": 1}, "on_each_pair's_order": {"agree": 3, "disagree": 0}, "mean_difference": 0.38, "mean_absolute_difference_as_percent_of_the_mean_size": 104.6, "mean_absolute_difference_in_changes_between_members_as_percent_of_their_mean_size": 98.6}, "rev-vdW-DF2 against r²SCAN+rVV10": {"on_each_member's_sign": {"agree": 2, "disagree": 0, "too_close_to_tell": 1}, "on_each_pair's_order": {"agree": 3, "disagree": 0}, "mean_difference": 0.0467, "mean_absolute_difference_as_percent_of_the_mean_size": 12.8, "mean_absolute_difference_in_changes_between_members_as_percent_of_their_mean_size": 6.9}, "ωB97M-V against r²SCAN+rVV10": {"on_each_member's_sign": {"agree": 2, "disagree": 0}, "on_each_pair's_order": {"agree": 1, "disagree": 0}, "mean_difference": 0.06, "mean_absolute_difference_as_percent_of_the_mean_size": 11.0, "mean_absolute_difference_in_changes_between_members_as_percent_of_their_mean_size": 11.4}, "RPBE against r²SCAN+rVV10": {"on_each_member's_sign": {"agree": 2, "disagree": 0, "too_close_to_tell": 1}, "on_each_pair's_order": {"agree": 3, "disagree": 0}, "mean_difference": 0.413, "mean_absolute_difference_as_percent_of_the_mean_size": 113.8, "mean_absolute_difference_in_changes_between_members_as_percent_of_their_mean_size": 33.3}}}, {"quantity": "the energy of the whole removal from this site by that reagent, in eV", "methods_and_checks": ["A model of a step in thermal atomic layer etching. Materials and reagents are varied systematically, so this pair needn't be a known or workable etch. Each value is the energy of its equation's right side less the left, so a large positive one is a very unfavourable step. What isn't in square brackets is a gas. Each gas is the one written molecule, though some would condense or form dimers, as those of Al and Ga do strongly. Plane-wave PAW DFT, with no zero-point terms. Learned potentials proposed the structures, r²SCAN+rVV10 converged them, and any other method is a single point on those. RPBE has no dispersion term, so can put a state that dispersion binds, as it does a large adsorbed molecule, far too high. This sort missed our check against the temperatures at which chlorosilanes and TiCl₄ begin to etch fluoride powders, which tests only an order. Over 17 cases, the energy of an atom's whole removal from one flat face in r²SCAN+rVV10 put 28 of 38 like pairs (74%) in the measured order, where the mark was 75% and chance gives 50%. Those cases rest on seven slabs, and no other ligand or sort of surface was tested. With two or more ligands on the atom, one search alone can miss a far lower form. "], "members": [{"member": "1", "note": "[surface] + SiCl₄ → [vacancy] + CrF₂Cl + SiFCl₃. In r²SCAN+rVV10 the vacancy can heal by 1.5 eV. HSE06-D3(BJ) and rev-vdW-DF2 are less sure here. Its own record lists a doubt. ", "r²SCAN+rVV10": 5.55, "HSE06-D3(BJ)": 5.21, "rev-vdW-DF2": 4.16, "RPBE": 2.51}, {"member": "2", "note": "[surface] + 2 SiCl₄ → [vacancy] + CrFCl₂ + 2 SiFCl₃. In r²SCAN+rVV10 the vacancy can heal by 1.5 eV. HSE06-D3(BJ) and rev-vdW-DF2 are less sure here. Its own record lists a doubt. ", "r²SCAN+rVV10": 4.93, "HSE06-D3(BJ)": 4.65, "rev-vdW-DF2": 3.61, "RPBE": 1.99}, {"member": "3", "note": "[surface] + 3 SiCl₄ → [vacancy] + CrCl₃ + 3 SiFCl₃. In r²SCAN+rVV10 the vacancy can heal by 1.5 eV. HSE06-D3(BJ) and rev-vdW-DF2 are less sure here. Its own record lists a doubt. ", "r²SCAN+rVV10": 4.29, "HSE06-D3(BJ)": 4.11, "rev-vdW-DF2": 3.1, "RPBE": 1.51}], "agreement": {"margin": 0.03, "all methods but RPBE": {"on_each_member's_sign": {"agree": 3, "disagree": 0}, "on_each_pair's_order": {"agree": 3, "disagree": 0}}, "all methods": {"on_each_member's_sign": {"agree": 3, "disagree": 0}, "on_each_pair's_order": {"agree": 3, "disagree": 0}}, "HSE06-D3(BJ) against r²SCAN+rVV10": {"on_each_member's_sign": {"agree": 3, "disagree": 0}, "on_each_pair's_order": {"agree": 3, "disagree": 0}, "mean_difference": -0.267, "mean_absolute_difference_as_percent_of_the_mean_size": 5.4, "mean_absolute_difference_in_changes_between_members_as_percent_of_their_mean_size": 12.7}, "rev-vdW-DF2 against r²SCAN+rVV10": {"on_each_member's_sign": {"agree": 3, "disagree": 0}, "on_each_pair's_order": {"agree": 3, "disagree": 0}, "mean_difference": -1.3, "mean_absolute_difference_as_percent_of_the_mean_size": 26.4, "mean_absolute_difference_in_changes_between_members_as_percent_of_their_mean_size": 15.9}, "RPBE against r²SCAN+rVV10": {"on_each_member's_sign": {"agree": 3, "disagree": 0}, "on_each_pair's_order": {"agree": 3, "disagree": 0}, "mean_difference": -2.92, "mean_absolute_difference_as_percent_of_the_mean_size": 59.3, "mean_absolute_difference_in_changes_between_members_as_percent_of_their_mean_size": 20.6}}}]}